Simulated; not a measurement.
{"property": "how strain changes a point defect's energies", "host": "rock-salt TaC", "formula": "TaC", "defect": "Si on a site of C", "symbol": "Si_C", "method": "Plane-wave PAW DFT, in a supercell of 128 sites with 6×6×6 k-points, Methfessel–Paxton smearing of 0.2 eV and the defect's own symmetry, at 0 K and without vibrations, dispersion or spin–orbit coupling. It started on that site and was rattled and relaxed, and no other site was searched. PBEsol relaxed the atoms to 0.005 eV/Å without strain, and to 0.01 at each strain of the series. r²SCAN and RPBE each moved the atoms again, without strain. Each method has its own lattice and elastic constants, and its cutoff's middle is 390 eV in PBEsol, 450 eV in r²SCAN and 390 eV in RPBE. Each relaxed cell was searched for lower electronic states of that symmetry. A strained one starts from the unstrained structure and magnetic order, so another form may come lower under strain. Dipoles come from the stress less the perfect supercell's, averaged over the defect's own symmetry.", "known_error": "On about 4×4×4 k-points the main method (PBEsol, or RPBE in Fe, Co and Ni) missed 63 measured volumes of solutes and vacancies in elemental metals by just over 25% of their mean size on average, with every clear sign right, which narrowly fails a mark that was set beforehand. It was worst in iron and for both vacancies that were checked, whose contractions came out about twice the measured ones. No compound was checked. The series' departures from straight lines depend on the k-mesh, and are unsure.", "definitions": "Strain and stress are positive in tension. The conventional cell's a lies along x and its b in the plane of x and y, and tensors are listed as xx, yy, zz, yz, xz and xy. The elastic dipole is minus the formation energy's slope in the strain, with the atoms' chemical potentials fixed. The relaxation volume is that energy's slope in the pressure, where 1 Å³ is 6.24 meV/GPa. It's the crystal's change of volume at a fixed number of sites. An atom's listed neighbours are only its nearest, and may leave out bonds that are over about a tenth longer. Under biaxial strain the crystal is a film on the named plane with a free face, and under uniaxial stress a bar along the named direction with free sides, both by linear elasticity.", "notes": [], "host_crystal": {"space_group": "Fm-3m", "a_b_c_Å": {"PBEsol": [4.439, 4.439, 4.439], "r²SCAN": [4.462, 4.462, 4.462], "RPBE": [4.495, 4.495, 4.495]}, "volume_per_atom_Å3": {"PBEsol": 10.93, "r²SCAN": 11.1, "RPBE": 11.36}, "bulk_modulus_GPa": {"PBEsol": 341, "r²SCAN": 336, "RPBE": 310}, "elastic_constants_in_PBEsol_GPa": {"C11": 774, "C12": 125, "C44": 185}}, "structure_in_PBEsol": {"point_group_within_0.04_Å": "m-3m", "in_words": "One Si has 6 Ta at 2.39 Å, and lies on a site of C, which in the perfect crystal has 6 neighbours at a mean 2.22 Å.", "nearest_atoms_Å": ["Si 0.00 0.00 0.00", "Ta -2.39 0.00 0.00", "Ta 0.00 0.00 -2.39", "Ta 0.00 2.39 0.00", "Ta 0.00 -2.39 0.00", "Ta 0.00 0.00 2.39", "Ta 2.39 0.00 0.00"]}, "Bader_charges_and_volumes_in_PBEsol": "Si -0.86 e and 14.1 Å³; the perfect host's C -1.86 e and 10.9 Å³; the perfect host's Ta +1.86 e and 10.9 Å³", "elastic_dipole_eV": {"PBEsol": [22.8, 22.8, 22.8, 0.0, 0.0, 0.0], "r²SCAN": [23.0, 23.0, 23.0, 0.0, 0.0, 0.0], "RPBE": [22.2, 22.2, 22.2, 0.0, 0.0, 0.0]}, "relaxation_volume_Å3": {"PBEsol": 10.7, "r²SCAN": 11.0, "RPBE": 11.5}, "slopes_of_the_formation_energy": {"meV_per_%_of_biaxial_strain": {"(0 0 1)": {"PBEsol": -382, "r²SCAN": -378, "RPBE": -366}}, "meV_per_%_of_strain_under_uniaxial_stress": {"[1 0 0]": {"PBEsol": -165, "r²SCAN": -160, "RPBE": -155}}}, "agreement_of_the_methods": "Each of the defect's volumes and slopes has 3 methods. Of the 3 that aren't close to zero, they agree on every sign, and their range is a median 6% of the largest size.", "series_in_PBEsol": {"hydrostatic_pressure": {"volume_change_%": [-1.5, 0.0, 1.5], "pressure_GPa": [5.29, 0.0, -4.95], "defect": {"change_in_formation_energy_meV": [345, 0, -339], "mean_distance_from_Si_to_its_6_nearest_Ta_Å": [2.376, 2.39, 2.405]}}, "biaxial_strain_on_(0 0 1)": {"strain_%": [-2.0, -1.0, 0.0, 1.0, 2.0], "stress_GPa": [-19.39, -9.12, 0.0, 8.07, 15.18], "volume_change_per_unit_strain": 1.68, "defect": {"change_in_formation_energy_meV": [806, 394, 0, -370, -721], "mean_distance_from_Si_to_its_6_nearest_Ta_Å": [2.359, 2.374, 2.39, 2.407, 2.424]}}, "uniaxial_stress_along_[1 0 0]": {"strain_%": [-1.0, 0.0, 1.0], "stress_GPa": [-7.78, 0.0, 7.0], "volume_change_per_unit_strain": 0.72, "defect": {"change_in_formation_energy_meV": [171, 0, -159], "mean_distance_from_Si_to_its_6_nearest_Ta_Å": [2.383, 2.39, 2.398]}}}, "run_times": ["PBEsol relaxation, in the DFT code (128 atoms): 76 s on 32 vCPUs (AMD EPYC).", "PBEsol relaxation and search for lower states of the perfect supercell, in the DFT code (128 atoms): 142 s on 32 vCPUs (Intel Xeon).", "PBEsol relaxation and search for lower states, in the DFT code (128 atoms): 395 s on 32 vCPUs (AMD EPYC).", "PBEsol relaxations and searches for lower states under strain of the perfect supercell, in the DFT code, 3 runs (128 atoms): 517 to 1,836 s each on 32 vCPUs (AMD EPYC, Intel Xeon).", "PBEsol relaxations and searches for lower states under strain, in the DFT code, 3 runs (128 atoms): 2,321 to 3,617 s each on 32 vCPUs (Intel Xeon).", "r²SCAN relaxation and search for lower states of the perfect supercell, in the DFT code (128 atoms): 193 s on 32 vCPUs (AMD EPYC).", "r²SCAN relaxation and search for lower states, in the DFT code (128 atoms): 988 s on 32 vCPUs (AMD EPYC).", "RPBE relaxation and search for lower states of the perfect supercell, in the DFT code (128 atoms): 167 s on 32 vCPUs (Intel Xeon).", "RPBE relaxation and search for lower states, in the DFT code (128 atoms): 758 s on 32 vCPUs (Intel Xeon)."]}